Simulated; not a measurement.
{"material": "amorphous SiO₂/largely crystalline HfO₂ with an oxide layer of 75% Li and 25% Eu", "family": "dipole layers between amorphous silica and largely crystalline hafnia", "design": {"dopant": "Li", "codopant": "Eu", "share": 25}, "added_cations_1e14_per_cm2": {"Eu": 1.81, "Li": 5.44}, "method": "Learned potentials made this structure. NEP89 quenched the two films, and PET-MAD relaxed them, and then, with every mass set to 25 u, melted the middle of the stack at 5000 K, held it at 3200 K for 4.5 ps, cooled it to 1400 K in 9 ps and then to 100 K, and relaxed it. r²SCAN in VASP at 420 eV (PAW, Γ point, dipole correction) then relaxed it for up to 12 steps, towards 0.12 eV/Å. Atoms tagged 0 stayed where the potentials put them, and those tagged 2 moved as one body. A threshold shift is the vacuum step of a blank, which is the same stack with a layer of HfO₂, less this stack's. The learned potential is poor for open 4f shells, so it melted Y in place of Eu, and only the DFT relaxation tells the two apart. There Eu is trivalent, with its 4f electrons held in the core, so their levels are left out of the gap. Our DFT code has no PAW file of Eu, Gd or Yb with 4f in the core, so VASP calculated these cells. The undoped ones are our DFT code's.", "check_against_measurements": "This method missed its check: for six elements, differences between mean shifts were 0.32 V off, where 0.25 was allowed and predicting no change gives 0.44. That supports a large change's direction, and not its size. The other quantities are unchecked. No measured shift was compared for Eu. No measured shift was compared for Li.", "limits": "There is no silicon channel, gate metal or fixed charge, and the layer was put at the interface by hand. The potentials have no explicit long-range electrostatics. PET-MAD's energies favour large dipoles more than r²SCAN's do, so it probably exaggerates differences between layers. The slab's free faces can set its gap. The melt's height is fixed by an assumed volume for each oxide, which the added thickness mostly repeats.", "note": "This is one small glass. Its step scatters from glass to glass by 0.6 to 1.2 V, depending on the layer, so only the mean of many is a prediction. A state's shares are of its weight inside VASP's PAW spheres, and another division would give other shares.", "zero_of_the_shifts": "The blank only adds HfO₂ to HfO₂, which should shift nothing, yet its vacuum step lies 0.26 ± 0.05 V from that of the stack with no layer, for an unknown cause. So the zero of these shifts is unsure by about that much, and those from the blank were mostly more negative than the measured ones.", "threshold_shift_of_all_cells_V": {"mean": -0.708, "standard_error": 0.075, "cells": 128, "mean_from_the_stack_with_no_layer": -0.443}, "r2SCAN": {"vacuum_step_hafnia_less_silica_eV": -1.441, "slab_gap_eV": 3.731, "highest_filled_state_shares": {"O": 0.98, "Si": 0.01, "Hf": 0.0, "Li": 0.01, "Eu": 0.0}, "lowest_empty_state_shares": {"O": 0.14, "Si": 0.0, "Hf": 0.85, "Li": 0.0, "Eu": 0.0}, "threshold_shift_V": -0.118, "largest_force_left_eV_per_angstrom": 0.109, "dopants": {"Eu": {"effective_coordination_number": 4.84, "oxygen_bond_angstrom": 2.271, "share_of_its_oxygens_on_Si": 0.64, "share_of_its_oxygens_on_Hf": 0.64}, "Li": {"effective_coordination_number": 2.57, "oxygen_bond_angstrom": 1.92, "share_of_its_oxygens_on_Si": 0.62, "share_of_its_oxygens_on_Hf": 0.54}}, "Si_O_Si_bridges": 39, "oxygens_on_one_Si": 18, "O_O_bonds": 0}, "structure_from_the_learned_potentials": {"cell_angstrom": [10.5, 10.5, 28.0], "elements": "O O Si O O O O Si Si O O Si O O O Si O O Si Si Si O O Si O O O Si O O Si Si O O O O O Si Si O O O Si Si O O Si O O Si O O O O O O O O O Si O Si Si O O O O Si Si O O Si O Hf O Hf O Hf Hf O O Hf Hf O O O O Hf O O O O O O O Hf O Hf O Hf O Hf O O Hf O O Hf O O O Hf O Hf O O O O O Hf O O O Hf O O O O Hf Hf O Hf Hf Hf O O O Hf O O O O O Hf O Li Li O O O O O Eu Li Li Li Eu Li", "tags": "01110100010100111001001000001100110001001010111011101010000110101111011111221112112122221122211211111212211122222222111112111212122112122221122211111111111111", "positions_angstrom": [[2.293, 9.936, 7.241], [7.973, 10.47, 10.048], [7.451, 6.57, 12.34], [3.644, 6.818, 17.459], [10.026, 10.475, 7.446], [6.103, 8.25, 10.097], [7.614, 9.796, 6.137], [3.198, 8.731, 6.647], [0.568, 2.601, 8.714], [1.978, 0.753, 11.33], [9.346, 1.275, 5.349], [3.465, 1.381, 11.355], [1.461, 1.271, 8.722], [9.196, 4.045, 5.481], [1.71, 7.666, 15.276], [6.957, 6.952, 9.447], [1.222, 9.677, 16.969], [6.15, 9.936, 8.293], [1.002, 10.329, 8.141], [7.577, 0.656, 15.169], [3.392, 6.002, 7.523], [3.493, 7.612, 7.8], [10.013, 1.113, 17.307], [0.441, 7.893, 5.846], [5.853, 1.203, 6.331], [0.282, 7.858, 7.488], [1.754, 5.787, 7.589], [6.083, 5.442, 6.788], [7.517, 6.186, 10.758], [4.559, 0.293, 10.991], [0.398, 6.431, 8.298], [9.341, 2.633, 6.27], [8.104, 2.264, 11.519], [3.501, 2.656, 10.317], [2.081, 8.043, 5.574], [0.166, 2.857, 7.172], [4.703, 9.292, 6.165], [3.894, 4.256, 10.098], [6.062, 10.117, 6.677], [10.09, 9.16, 5.265], [3.742, 5.662, 14.932], [6.029, 2.026, 8.792], [3.335, 4.46, 15.943], [9.2, 10.286, 6.041], [10.095, 9.224, 15.023], [1.134, 3.86, 9.451], [0.862, 10.124, 11.109], [9.614, 5.577, 7.703], [10.006, 0.512, 11.51], [2.743, 1.833, 14.297], [9.68, 2.112, 9.471], [6.267, 6.156, 8.231], [1.844, 4.655, 16.619], [4.55, 5.86, 6.322], [8.069, 8.025, 8.825], [10.116, 6.56, 5.335], [7.469, 5.895, 6.015], [5.995, 3.833, 6.792], [8.076, 2.392, 7.25], [7.174, 9.301, 9.345], [8.893, 6.697, 13.067], [9.087, 5.544, 6.126], [6.249, 8.566, 14.098], [3.85, 4.76, 8.493], [0.807, 9.549, 9.573], [2.733, 5.164, 10.892], [5.276, 4.466, 10.847], [1.131, 4.946, 10.664], [6.465, 2.39, 7.274], [9.039, 1.101, 14.607], [0.491, 6.3, 9.909], [8.866, 1.236, 10.557], [2.159, 1.66, 17.597], [8.036, 5.764, 18.51], [4.687, 0.525, 20.725], [8.179, 1.786, 22.304], [7.682, 2.301, 18.321], [4.675, 5.666, 18.605], [8.308, 0.49, 18.509], [6.425, 2.938, 22.733], [7.712, 10.282, 16.6], [3.604, 7.567, 15.591], [9.925, 4.372, 21.202], [6.278, 6.963, 18.488], [4.686, 5.774, 20.72], [9.932, 0.496, 22.678], [1.176, 0.53, 20.721], [4.681, 7.034, 22.301], [9.841, 4.751, 18.938], [9.945, 6.416, 15.527], [9.934, 8.187, 22.731], [8.182, 8.502, 20.918], [4.684, 8.501, 20.913], [6.735, 9.735, 18.959], [8.608, 7.542, 17.612], [4.68, 1.787, 22.304], [4.65, 8.387, 14.041], [0.328, 0.51, 15.578], [6.727, 8.025, 12.614], [6.642, 8.556, 17.318], [3.566, 1.917, 12.913], [1.176, 1.787, 22.303], [2.992, 4.577, 19.163], [1.176, 3.254, 20.912], [1.178, 7.038, 22.298], [0.95, 7.124, 18.17], [9.241, 4.058, 14.519], [10.487, 7.992, 16.719], [6.436, 0.496, 22.676], [4.679, 3.248, 20.909], [2.928, 5.745, 22.663], [9.932, 9.624, 21.205], [8.175, 5.78, 20.721], [2.927, 4.368, 21.199], [8.176, 3.253, 20.914], [1.17, 5.778, 20.718], [6.896, 7.671, 15.328], [2.941, 10.036, 18.975], [6.392, 4.475, 19.042], [8.189, 5.615, 14.896], [1.02, 8.907, 12.114], [2.929, 8.184, 22.729], [7.529, 4.888, 16.712], [3.646, 0.32, 17.177], [5.015, 1.608, 17.688], [6.43, 5.745, 22.677], [6.754, 2.017, 15.482], [6.429, 8.186, 22.735], [1.235, 5.294, 18.492], [6.435, 9.62, 21.207], [8.187, 0.529, 20.723], [1.097, 0.372, 18.621], [6.355, 3.042, 17.132], [6.428, 4.371, 21.204], [2.842, 0.482, 15.215], [9.927, 2.938, 22.731], [2.929, 0.495, 22.672], [8.181, 7.034, 22.305], [2.928, 2.936, 22.729], [1.092, 1.932, 14.18], [0.35, 4.456, 11.96], [1.181, 8.504, 20.907], [9.926, 5.746, 22.673], [2.932, 9.62, 21.204], [3.346, 3.081, 15.119], [5.138, 4.729, 12.679], [4.563, 1.879, 19.455], [6.778, 5.454, 13.319], [6.755, 10.116, 14.214], [9.88, 9.817, 19.134], [4.781, 9.111, 16.681], [4.614, 4.311, 16.999], [0.273, 7.674, 13.592], [5.035, 9.089, 11.531], [4.944, 0.755, 9.262], [0.3, 4.647, 15.459], [9.774, 2.74, 12.957], [6.489, 3.016, 10.391]]}, "structure_after_r2SCAN": {"cell_angstrom": [10.5, 10.5, 28.0], "elements": "O O Si O O O O Si Si O O Si O O O Si O O Si Si Si O O Si O O O Si O O Si Si O O O O O Si Si O O O Si Si O O Si O O Si O O O O O O O O O Si O Si Si O O O O Si Si O O Si O Hf O Hf O Hf Hf O O Hf Hf O O O O Hf O O O O O O O Hf O Hf O Hf O Hf O O Hf O O Hf O O O Hf O Hf O O O O O Hf O O O Hf O O O O Hf Hf O Hf Hf Hf O O O Hf O O O O O Hf O Li Li O O O O O Eu Li Li Li Eu Li", "tags": "01110100010100111001001000001100110001001010111011101010000110101111011111221112112122221122211211111212211122222222111112111212122112122221122211111111111111", "positions_angstrom": [[2.293, 9.936, 7.241], [7.881, 10.481, 10.094], [7.662, 6.572, 12.282], [3.967, 6.833, 17.293], [10.026, 10.475, 7.446], [6.067, 8.203, 10.098], [7.614, 9.796, 6.137], [3.198, 8.731, 6.647], [0.568, 2.601, 8.714], [1.815, 1.041, 11.32], [9.346, 1.275, 5.349], [3.402, 1.42, 11.263], [1.461, 1.271, 8.722], [9.196, 4.045, 5.481], [1.999, 7.656, 15.198], [6.973, 6.94, 9.442], [1.459, 9.676, 16.871], [6.15, 9.936, 8.293], [1.002, 10.329, 8.141], [7.832, 0.663, 15.077], [3.392, 6.002, 7.523], [3.493, 7.612, 7.8], [10.25, 1.112, 17.208], [0.441, 7.893, 5.846], [5.853, 1.203, 6.331], [0.282, 7.858, 7.488], [1.754, 5.787, 7.589], [6.083, 5.442, 6.788], [7.631, 6.167, 10.702], [4.308, 0.198, 10.81], [0.398, 6.431, 8.298], [9.341, 2.633, 6.27], [8.147, 2.274, 11.531], [3.537, 2.713, 10.271], [2.081, 8.043, 5.574], [0.166, 2.857, 7.172], [4.703, 9.292, 6.165], [3.954, 4.298, 10.088], [6.062, 10.117, 6.677], [10.09, 9.16, 5.265], [4.026, 5.679, 14.781], [6.029, 2.026, 8.792], [3.619, 4.488, 15.816], [9.2, 10.286, 6.041], [10.387, 9.203, 14.913], [1.093, 3.862, 9.49], [0.907, 10.207, 11.095], [9.614, 5.577, 7.703], [9.953, 0.392, 11.5], [2.964, 1.858, 14.237], [9.697, 2.063, 9.491], [6.267, 6.156, 8.231], [2.127, 4.679, 16.49], [4.55, 5.86, 6.322], [8.059, 8.052, 8.831], [10.116, 6.56, 5.335], [7.469, 5.895, 6.015], [5.995, 3.833, 6.792], [8.076, 2.392, 7.25], [7.128, 9.292, 9.378], [9.115, 6.673, 12.986], [9.087, 5.544, 6.126], [6.481, 8.617, 13.969], [3.85, 4.76, 8.493], [0.862, 9.567, 9.584], [2.792, 5.235, 10.832], [5.335, 4.516, 10.839], [1.194, 4.999, 10.646], [6.465, 2.39, 7.274], [9.306, 1.073, 14.531], [0.514, 6.335, 9.905], [8.846, 1.2, 10.571], [2.374, 1.653, 17.433], [8.286, 5.798, 18.389], [4.943, 0.566, 20.589], [8.435, 1.828, 22.168], [7.912, 2.295, 18.208], [4.945, 5.686, 18.478], [8.556, 0.5, 18.39], [6.681, 2.979, 22.597], [7.955, 10.276, 16.496], [3.889, 7.588, 15.453], [10.181, 4.414, 21.066], [6.541, 6.979, 18.374], [4.942, 5.816, 20.584], [10.188, 0.537, 22.542], [1.431, 0.571, 20.585], [4.937, 7.075, 22.165], [10.087, 4.773, 18.816], [10.2, 6.404, 15.424], [10.19, 8.229, 22.595], [8.438, 8.544, 20.782], [4.939, 8.543, 20.777], [6.985, 9.751, 18.838], [8.852, 7.552, 17.479], [4.935, 1.828, 22.168], [4.872, 8.446, 13.862], [0.588, 0.506, 15.491], [7.013, 8.056, 12.525], [6.869, 8.571, 17.209], [3.698, 1.891, 12.807], [1.432, 1.829, 22.167], [3.247, 4.634, 19.037], [1.432, 3.295, 20.776], [1.434, 7.079, 22.162], [1.218, 7.107, 18.018], [9.422, 4.046, 14.47], [10.742, 7.992, 16.587], [6.691, 0.538, 22.54], [4.934, 3.29, 20.773], [3.184, 5.786, 22.528], [10.187, 9.666, 21.069], [8.43, 5.821, 20.585], [3.183, 4.409, 21.063], [8.432, 3.294, 20.778], [1.426, 5.819, 20.582], [7.072, 7.717, 15.23], [3.19, 10.075, 18.854], [6.641, 4.495, 18.923], [8.429, 5.628, 14.816], [1.326, 9.05, 12.097], [3.185, 8.226, 22.594], [7.773, 4.906, 16.62], [3.895, 0.339, 17.069], [5.242, 1.652, 17.553], [6.685, 5.786, 22.541], [7.024, 2.035, 15.394], [6.685, 8.228, 22.599], [1.479, 5.291, 18.361], [6.69, 9.661, 21.071], [8.443, 0.571, 20.587], [1.34, 0.383, 18.498], [6.618, 3.064, 17.024], [6.683, 4.413, 21.068], [3.077, 0.488, 15.12], [10.182, 2.98, 22.595], [3.185, 0.537, 22.536], [8.436, 7.076, 22.169], [3.184, 2.978, 22.593], [1.321, 2.014, 14.188], [0.497, 4.604, 12.018], [1.437, 8.546, 20.771], [10.181, 5.787, 22.538], [3.188, 9.662, 21.068], [3.652, 3.097, 15.004], [5.3, 4.781, 12.712], [4.833, 1.93, 19.33], [6.975, 5.487, 13.288], [6.991, 10.162, 14.098], [10.131, 9.836, 19.019], [5.021, 9.15, 16.554], [4.892, 4.347, 16.877], [0.59, 7.589, 13.438], [4.823, 9.048, 11.516], [4.854, 0.762, 9.153], [0.553, 4.614, 15.333], [9.968, 2.73, 12.864], [6.535, 3.025, 10.386]]}, "run_times": ["melt and quench of 2 cells with the learned potential PET-MAD, 64 runs (158 atoms): 2,385 to 8,023 s each on 4 vCPUs (AMD EPYC, Intel Xeon).", "r²SCAN relaxation in VASP, 128 runs (158 atoms): 841 to 3,343 s each on 16 vCPUs (AMD EPYC, Intel Xeon).", "HSE06 single point in VASP, 4 runs (158 atoms): 1,158 to 1,667 s each on 16 vCPUs (AMD EPYC, Intel Xeon)."]}